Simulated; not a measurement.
{"material": "CoAl(110) on TiN(001) (rock salt structure)", "family": "metal films on conducting carbides and nitrides", "design": {"metal": "CoAl(110)", "substrate": "TiN(001)"}, "interface": "CoAl(110) on TiN(001) (rock salt structure)", "metal_structure": "caesium chloride", "model": "A clean film on a clean face, at 0 K. It is strained to a common cell with at least six of its atoms to a layer, and never to a smaller one or a multiple of that, even where the two lattices match, so it usually meets the face at many different sites. The work of adhesion is the work to part them, or twice the metal's surface energy if that is less. The contact angle follows from it by the Young–Dupré equation.", "method": "r²SCAN+rVV10 with PAW at 450 eV, in the DFT code. The learned potential PET-MAD searched for the face's reconstruction and the film's placing, and DFT relaxed the lowest that it found, with the ceramic's lower half held and the film's outer layers rigid. There is no dipole correction. Each material's crystal and surface energy, and an insulator's band edges, were calculated once beforehand, and aren't among this design's timed runs.", "check_against_measurements": {"summary": "The work of adhesion was compared with published wetting, mostly read at second hand (Samsonov 1980, Xiao 1996, Nicholas 1998, Frage 2002, and others). Nearly all is of liquid drops, whose works were divided by 0.78, the median ratio of the liquids' measured tensions to the calculated surface energies. Only six pairs on these crystals were scored, too few for a verdict. Changes between Ag, Cu, Co and Ni on TiN were 0.89 J/m² off, against 1.68 for predicting none. The one change of substrate was 2.7 J/m² off, against a single doubtful angle for Co on ZrN, so the least change is supported only for a change of metal. On TiN and TiC, Ag, Cu, Co and Sn came out 0.5 to 1.2 J/m² too high. Pairs that reacted in the laboratory or were disputed were left out, though some are allowed here, such as Co on TiC. The angle was not scored, and the height is unchecked. Those six are all on the rock salt structure. Two that were found later, Cu on Mo₂C and Ag on Ti₂SnC, were missed by 0.1 and 0.2 J/m². The second was calculated to wet fully, so its value is just twice silver's surface energy. The other structures are unchecked, as are films of Sb, Bi and compounds.", "properties": {"work of adhesion": {"bar": "missed, with an error in a change of 1.30 J/m² where at most 0.45 was allowed, on 4 independent changes where 8 were needed", "least_change_taken_as_resolved": "1.5 J/m²"}}}, "warnings": ["The film is perfectly ordered, and none of its elements is let gather at a face. Its contact angle is only formal."], "work_of_adhesion_J_per_m2": 2.06, "work_to_part_J_per_m2": 2.06, "work_to_part_before_sides_relax_J_per_m2": 4.05, "work_to_part_by_PET_MAD_J_per_m2": 1.24, "given_back_as_sides_relax_J_per_m2": {"film": 1.06, "ceramic": 0.93}, "contact_angle_degrees": 103, "metal_surface_energy_J_per_m2": 2.67, "ceramic_surface_energy_mean_of_both_faces_J_per_m2": 1.86, "first_layer_above_highest_ceramic_atom_angstrom": 2.2, "first_layer_to_nearest_ceramic_atom": {"Al–Ti": {"least_angstrom": 2.78, "mean_angstrom": 2.83, "film_atoms": 5, "film_atoms_near_the_least": 5, "near_means_within_angstrom": 0.35}, "Al–N": {"least_angstrom": 2.28, "mean_angstrom": 2.89, "film_atoms": 5, "film_atoms_near_the_least": 1, "near_means_within_angstrom": 0.35}, "Co–Ti": {"least_angstrom": 2.42, "mean_angstrom": 2.6, "film_atoms": 5, "film_atoms_near_the_least": 4, "near_means_within_angstrom": 0.35}, "Co–N": {"least_angstrom": 1.93, "mean_angstrom": 2.66, "film_atoms": 5, "film_atoms_near_the_least": 2, "near_means_within_angstrom": 0.35}}, "in_the_top_angstrom_of_a_cell_of_the_bare_face": "1 N and 1 Ti", "area_angstrom2": 53.6, "film_principal_strains": [0.0059, -0.0517], "angle_as_laid_between_film_shortest_in_plane_bond_and_face_shortest_repeat_degrees": 7.1, "k_mesh": [4, 3, 1], "crystals": ["CoAl is indexed in Pm-3m, with a = 2.818 Å, as DFT relaxed it. It started from the Materials Project's entry mp-284, which PET-MAD relaxed first."], "structure_relaxed_by_PET_MAD": {"cell_angstrom": [[2.988, 5.975, 0.0], [-5.975, 5.975, 0.0], [0.0, 0.0, 26.022]], "elements": ["Ti", "Ti", "Ti", "Ti", "Ti", "Ti", "N", "N", "N", "N", "N", "N", "Ti", "Ti", "Ti", "Ti", "Ti", "Ti", "N", "N", "N", "N", "N", "N", "Ti", "Ti", "Ti", "Ti", "Ti", "Ti", "N", "N", "N", "N", "N", "N", "Ti", "Ti", "Ti", "Ti", "Ti", "Ti", "N", "N", "N", "N", "N", "N", "Al", "Al", "Al", "Al", "Al", "Co", "Co", "Co", "Co", "Co", "Al", "Al", "Al", "Al", "Al", "Co", "Co", "Co", "Co", "Co", "Al", "Al", "Al", "Al", "Al", "Co", "Co", "Co", "Co", "Co", "Al", "Al", "Al", "Al", "Al", "Co", "Co", "Co", "Co", "Co"], "positions_angstrom": [[-1.494, 4.481, 5.66], [-1.494, 7.469, 5.66], [-1.494, 10.456, 5.66], [-4.482, 7.469, 5.66], [1.494, 4.481, 5.66], [1.494, 7.469, 5.66], [-2.988, 5.975, 5.5], [-2.988, 8.963, 5.5], [2.987, 5.975, 5.5], [-0.0, 2.987, 5.5], [-0.0, 5.975, 5.5], [-0.0, 8.963, 5.5], [-2.988, 2.988, 7.657], [-2.988, 5.975, 7.657], [-2.988, 8.963, 7.657], [0.0, 0.0, 7.657], [-0.0, 2.988, 7.657], [-0.0, 5.975, 7.657], [-1.494, 4.481, 7.657], [-1.494, 7.469, 7.657], [-4.482, 4.481, 7.657], [-4.482, 7.469, 7.657], [1.494, 4.481, 7.657], [-1.494, 1.494, 7.657], [-1.494, 4.484, 9.773], [-1.503, 7.463, 9.758], [-4.465, 4.501, 9.771], [-4.481, 7.469, 9.773], [1.477, 4.466, 9.774], [-1.486, 1.502, 9.756], [-2.988, 5.974, 9.826], [-2.988, 8.972, 9.806], [0.005, -0.008, 9.807], [0.005, 2.989, 9.826], [0.006, 5.972, 9.813], [-2.989, 2.992, 9.813], [0.007, 8.913, 11.935], [-2.946, 5.943, 12.103], [-2.966, 8.948, 11.882], [2.97, 5.998, 11.886], [-0.039, 3.02, 12.093], [-0.002, 6.022, 11.936], [-1.49, 4.483, 11.82], [-1.491, 7.479, 11.804], [-1.489, 10.477, 11.912], [-4.479, 7.468, 11.871], [1.494, 4.462, 11.911], [1.496, 7.461, 11.8], [-3.872, 12.273, 14.553], [-5.638, 15.799, 14.553], [-1.501, 13.436, 14.117], [-3.351, 17.036, 14.546], [-5.108, 20.562, 14.551], [-7.695, 16.823, 13.837], [-3.54, 14.618, 14.536], [-5.447, 18.218, 14.542], [-1.288, 16.022, 13.835], [-5.985, 13.428, 14.584], [-2.998, 10.441, 16.385], [-4.779, 14.026, 16.532], [-6.624, 17.6, 16.461], [-2.361, 15.233, 16.455], [-4.204, 18.805, 16.532], [-2.679, 12.851, 16.534], [-4.492, 16.417, 16.562], [-6.303, 19.984, 16.533], [-2.087, 17.605, 16.546], [-6.897, 15.227, 16.547], [-3.894, 12.232, 18.53], [-5.687, 15.818, 18.53], [-1.504, 13.427, 18.53], [-3.297, 17.013, 18.53], [-5.089, 20.598, 18.53], [-7.778, 17.012, 18.53], [-3.596, 14.622, 18.53], [-5.388, 18.208, 18.53], [-1.205, 15.818, 18.53], [-5.986, 13.427, 18.53], [-2.998, 10.44, 20.522], [-4.791, 14.025, 20.522], [-6.583, 17.61, 20.522], [-2.4, 15.22, 20.522], [-4.193, 18.805, 20.522], [-2.699, 12.83, 20.522], [-4.492, 16.415, 20.522], [-6.284, 20.0, 20.522], [-2.102, 17.61, 20.522], [-6.882, 15.22, 20.522]]}, "structure_relaxed_by_DFT": {"cell_angstrom": [[2.988, 5.975, 0.0], [-5.975, 5.975, 0.0], [0.0, 0.0, 26.022]], "elements": ["Ti", "Ti", "Ti", "Ti", "Ti", "Ti", "N", "N", "N", "N", "N", "N", "Ti", "Ti", "Ti", "Ti", "Ti", "Ti", "N", "N", "N", "N", "N", "N", "Ti", "Ti", "Ti", "Ti", "Ti", "Ti", "N", "N", "N", "N", "N", "N", "Ti", "Ti", "Ti", "Ti", "Ti", "Ti", "N", "N", "N", "N", "N", "N", "Al", "Al", "Al", "Al", "Al", "Co", "Co", "Co", "Co", "Co", "Al", "Al", "Al", "Al", "Al", "Co", "Co", "Co", "Co", "Co", "Al", "Al", "Al", "Al", "Al", "Co", "Co", "Co", "Co", "Co", "Al", "Al", "Al", "Al", "Al", "Co", "Co", "Co", "Co", "Co"], "positions_angstrom": [[-1.494, 4.481, 5.66], [-1.494, 7.469, 5.66], [-1.494, 10.456, 5.66], [-4.482, 7.469, 5.66], [1.494, 4.481, 5.66], [1.494, 7.469, 5.66], [-2.988, 5.975, 5.5], [-2.988, 8.963, 5.5], [2.987, 5.975, 5.5], [-0.0, 2.987, 5.5], [-0.0, 5.975, 5.5], [-0.0, 8.963, 5.5], [-2.988, 2.988, 7.657], [-2.988, 5.975, 7.657], [-2.988, 8.963, 7.657], [0.0, 0.0, 7.657], [0.0, 2.988, 7.657], [0.0, 5.975, 7.657], [-1.494, 4.481, 7.657], [-1.494, 7.469, 7.657], [-4.482, 4.481, 7.657], [-4.482, 7.469, 7.657], [1.494, 4.481, 7.657], [-1.494, 1.494, 7.657], [-1.496, 4.48, 9.755], [-1.51, 7.451, 9.744], [-4.453, 4.508, 9.786], [-4.482, 7.466, 9.765], [1.465, 4.452, 9.784], [-1.48, 1.508, 9.743], [-2.985, 5.972, 9.804], [-2.985, 8.97, 9.805], [-0.004, -0.01, 9.805], [-0.004, 2.988, 9.805], [0.004, 5.975, 9.803], [-2.993, 2.985, 9.804], [-0.005, 8.913, 11.932], [-2.926, 5.95, 12.138], [-2.979, 8.93, 11.873], [2.975, 6.005, 11.876], [-0.064, 3.007, 12.126], [0.005, 6.019, 11.928], [-1.495, 4.48, 11.805], [-1.488, 7.486, 11.758], [-1.492, 10.482, 11.882], [-4.482, 7.466, 11.853], [1.49, 4.45, 11.878], [1.484, 7.447, 11.756], [-3.86, 12.29, 14.534], [-5.631, 15.795, 14.533], [-1.502, 13.439, 14.134], [-3.354, 17.049, 14.527], [-5.121, 20.556, 14.534], [-7.676, 16.796, 13.772], [-3.539, 14.632, 14.492], [-5.445, 18.214, 14.496], [-1.306, 16.058, 13.767], [-5.985, 13.435, 14.539], [-2.997, 10.445, 16.375], [-4.777, 14.03, 16.505], [-6.618, 17.605, 16.434], [-2.363, 15.235, 16.432], [-4.203, 18.81, 16.505], [-2.676, 12.855, 16.522], [-4.49, 16.42, 16.536], [-6.304, 19.985, 16.524], [-2.084, 17.613, 16.512], [-6.897, 15.226, 16.514], [-3.892, 12.236, 18.516], [-5.685, 15.821, 18.516], [-1.502, 13.431, 18.516], [-3.295, 17.016, 18.516], [-5.087, 20.601, 18.516], [-7.776, 17.016, 18.516], [-3.594, 14.626, 18.516], [-5.386, 18.211, 18.516], [-1.204, 15.821, 18.516], [-5.984, 13.431, 18.516], [-2.996, 10.444, 20.508], [-4.789, 14.029, 20.508], [-6.581, 17.614, 20.508], [-2.398, 15.224, 20.508], [-4.191, 18.809, 20.508], [-2.697, 12.834, 20.508], [-4.49, 16.419, 20.508], [-6.282, 20.004, 20.508], [-2.1, 17.614, 20.508], [-6.88, 15.224, 20.508]]}, "notes_on_the_results": {"warnings": ["The ceramic's top, from which the height is taken, is at its highest Ti, and 0.22 Å above the bare face's. Of the atoms in its outer 1 Å, 6 of 6 Ti have risen by 0.11 to 0.37 Å and 3 of 6 N have sunk by 0.11 to 0.16 Å. The rest have kept their heights within 0.1 Å."]}, "run_times": ["search of a film's placings with PET-MAD (88 atoms): 48 s on 16 vCPUs (AMD EPYC).", "r²SCAN+rVV10 relaxation of a slab, 5 runs (40 to 88 atoms): 28 to 301 s each on 16 vCPUs (AMD EPYC, Intel Xeon)."]}